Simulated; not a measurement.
{"formula": "Mg2ZnO3", "space_group": "P-3m1", "property": "lattice thermal conductivity", "of": {"temperature_K": 300}, "method": {"name": "the phonons' Boltzmann equation with three-phonon, four-phonon and isotope scattering, and wave-like tunnelling between branches, on forces from r²SCAN", "program": "The DFT code, phono3py 4.13 and FourPhonon 1.3, with our own scripts for the force constants", "known_error": "In our test of r²SCAN near 300 K on 44 crystals that are bonded in three dimensions, it lay typically 13% above single crystals' measured values and 50% above polycrystals', and one in ten was off by a factor of 2."}, "notes": ["Mg and Zn are ordered here on sites with like surroundings, over which a real sample may mix them at random. The conductivity is the ordered model's. Scattering by disorder is left out, so the disordered alloy's may be several times lower, above all where it mixes unlike masses.", "The conductivity is a mean over directions, for the perfect lattice as it is at 0 K, whether or not that survives to this temperature.", "The force constants were fitted to the forces in 124 randomly displaced supercells, with Born charges found by perturbation theory with r²SCAN.", "The strongest bonds set the cubic forces' share, which says little of a loosely held atom.", "The carriers' medians are weighted by the heat that each mode carries, and that of the free path needn't be the product of the other two. These medians follow whichever modes still carry the heat, so more scattering can raise them.", "Branches are counted from the lowest at each wavevector.", "The phonons' mesh has 2,023 wavevectors, and a listed mode's share of the heat is that of all its equivalent wavevectors together. The modes nearest Γ also stand for the longer waves that the mesh misses, so their shares, and those of the lowest frequencies, depend on the mesh.", "Tunnelling between branches is in the conductivity, and is left out of the shares of the heat and of the medians.", "The grains' walls are taken to scatter every phonon. The values by axis within one grain have the bulk crystal's tunnelling.", "An element's sites are numbered in the order in which the structure lists them.", "Wavevectors q are in the reciprocal axes of the conventional cell.", "The remaining notes are on the crystal's structure and ground state.", "The gap in r²SCAN is typically 20 to 30% too narrow, by our tests."], "caution": "The crystal's structure or ground state is in some doubt; see the notes after the results.", "structure": {"cell": {"a": 2.991, "c": 7.307}, "sites": [["Mg", "2d", "1/3", "2/3", 0.3341], ["Zn", "1a", 0, 0, 0], ["O", "1b", 0, 0, 0.5], ["O", "2d", "1/3", "2/3", 0.8283]], "relaxed_in": "r²SCAN", "starting_structure": "a calculated one from the Materials Project"}, "values": {"conductivity_W_per_m_K": 13, "conductivity_by_axis_W_per_m_K": {"a": 14, "b": 14, "c": 9.1}, "isotopically_pure_conductivity_W_per_m_K": 13, "conductivity_in_100_nm_grains_W_per_m_K": 8.8, "conductivity_by_axis_within_one_100_nm_grain_W_per_m_K": {"a": 11, "b": 11, "c": 4.7}, "frequency_below_which_heat_is_carried_in_100_nm_grains_cm-1": {"50%": 210, "90%": 408}, "percent_of_heat_by_the_lowest_three_branches_in_100_nm_grains": 44, "lattice_thermal_diffusivity_mm2_per_s": 3.7, "isochoric_heat_capacity_MJ_per_m3_K": 3.41, "heat_carriers": {"median_free_path_nm": 13, "median_speed_km_per_s": 4.4, "median_lifetime_ps": 3.9, "percent_of_heat_capacity_that_carries_half_the_heat": 1.6}, "frequency_below_which_heat_is_carried_cm-1": {"50%": 118, "90%": 377}, "percent_of_heat_by_frequency_cm-1": {"0 to 50": 6, "50 to 100": 38, "100 to 150": 12, "150 to 200": 7, "200 to 250": 7, "250 to 300": 10, "300 to 350": 7, "350 to 400": 5, "400 to 450": 4, "over 450": 3}, "percent_of_heat_by_branch": {"1": 11, "2": 25, "3": 23, "4": 7, "5": 6, "6": 5, "7 to 18": 22}, "modes_that_carry_the_most_heat": [{"branch": 3, "at": "q = (0, 0, 1/7)", "equivalent_wavevectors": 2, "frequency_cm-1": 56, "speed_km_per_s": 8.5, "lifetime_ps": 81, "percent_of_heat": 6.1}, {"branch": 3, "at": "q = (1/17, 0, 0)", "equivalent_wavevectors": 6, "frequency_cm-1": 62, "speed_km_per_s": 7.9, "lifetime_ps": 23, "percent_of_heat": 5.0}, {"branch": 2, "at": "q = (1/17, 0, 1/7)", "equivalent_wavevectors": 6, "frequency_cm-1": 51, "speed_km_per_s": 4.8, "lifetime_ps": 74, "percent_of_heat": 4.8}, {"branch": 1, "at": "q = (1/17, 0, 1/7)", "equivalent_wavevectors": 6, "frequency_cm-1": 51, "speed_km_per_s": 4.9, "lifetime_ps": 50, "percent_of_heat": 3.5}, {"branch": 3, "at": "q = (0, 1/17, 1/7)", "equivalent_wavevectors": 6, "frequency_cm-1": 81, "speed_km_per_s": 7.6, "lifetime_ps": 19, "percent_of_heat": 3.1}, {"branch": 2, "at": "q = (1/17, 1/17, 0)", "equivalent_wavevectors": 6, "frequency_cm-1": 67, "speed_km_per_s": 4.7, "lifetime_ps": 41, "percent_of_heat": 2.3}, {"branch": 2, "at": "q = (1/17, 0, 0)", "equivalent_wavevectors": 6, "frequency_cm-1": 37, "speed_km_per_s": 4.8, "lifetime_ps": 28, "percent_of_heat": 2.2}, {"branch": 2, "at": "q = (0, 1/17, 1/7)", "equivalent_wavevectors": 6, "frequency_cm-1": 50, "speed_km_per_s": 5.0, "lifetime_ps": 28, "percent_of_heat": 2.0}], "heat_capacity_weighted_anharmonic_linewidth_percent_of_frequency": 1.9, "cubic_forces_at_classical_thermal_displacements_percent_of_harmonic": 15, "four_phonon_percent_of_heat_carrying_phonons_scattering": 9, "tunnelling_percent_of_conductivity": 4}, "ground_state": {"method": "r²SCAN", "program": "dft", "energy_above_hull_meV_per_atom": 34, "magnetic_order": "none"}, "notes_on_the_results": {"notes": ["The conductivity would be 10% higher without four-phonon scattering, and 2% lower in the relaxation-time approximation.", "Our own correction for the longest sound waves, which phono3py's mesh samples poorly, gives 11% of the conductivity.", "Tunnelling isn't calculated again for the mean values without four-phonon scattering, with one isotope of each element and in grains, but is held at 0.50 W/(m K).", "By the fitted force constants, the lowest optical mode at Γ is 143 cm⁻¹, moving the atoms mostly perpendicular to c, with 58% of its kinetic energy on Zn, 27% on Mg and 15% on O (11% on O1); and the lowest mode of the waves that double the cell, at A, is 87 cm⁻¹, moving the atoms mostly perpendicular to c, with 85% of its kinetic energy on Zn.", "A separate calculation of its harmonic spectrum, by frozen waves, found no imaginary mode at its own wavevectors.", "The remaining notes are on the crystal's structure and ground state.", "Learned potentials relaxed some other structures of this formula and put them higher, and DFT didn't calculate them, so one may still be lower."]}, "run_times": {"this_property": ["Drawing of randomly displaced supercells: 1 s on 4 vCPUs (AMD EPYC).", "r²SCAN single point, 126 runs: from 4 s (18 atoms, 16 k-points) to 14 s (30 atoms, 16 k-points) on 4 vCPUs (AMD EPYC), summing to 18 min.", "r²SCAN single point, 2 runs (30 atoms, 36 k-points): 8 to 9 s each on 16 vCPUs (AMD EPYC).", "r²SCAN DFPT permittivity and Born charges with their ground state (6 atoms, 243 k-points, further k-points of its own for the field's response): 9 s on 4 vCPUs (AMD EPYC).", "phono3py and FourPhonon, phonon Boltzmann transport with three-phonon scattering and randomly sampled four-phonon processes, after a fit of force constants to given forces (6 atoms, 2,023 three-phonon q-points): 4.4 min on 16 vCPUs (AMD EPYC).", "Together these used 2.5 vCPU-hours."]}}